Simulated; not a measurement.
{"formula": "Rb3GdP2S8", "space_group": "P2_1", "property": "relaxed structure and formation energy", "method": {"name": "r²SCAN+rVV10", "program": "dft"}, "notes": ["The hull is built from a list of measured and predicted phases of these elements, in the same method. Most of those were relaxed by a learned potential and then loosely by DFT, which in a few left the potential's cell as it was.", "A label such as Rb1 counts that element's sites, in the structure's order.", "Our list of phases has no other structure of this formula, so none was compared.", "The gap in r²SCAN+rVV10 is typically 20 to 30% too narrow, by our tests.", "r²SCAN+rVV10 can choose the wrong magnetic order, or give one to a crystal that really has none."], "caution": "Some of these results are doubtful; see the notes after them.", "values": {"formation_energy_eV_per_atom": -1.265, "energy_above_hull_meV_per_atom": 0, "cohesive_energy_eV_per_atom": 4.01, "band_gap_eV": 2.22, "gap_is_direct": false, "least_direct_gap_eV": 2.26, "density_g_per_cm3": 3.31, "volume_Å3_per_atom": 26.22, "magnetic_order": "ferromagnetic", "kind_of_order_is_decided_in_this_method": false, "net_moment_μB_per_formula_unit": 7.0, "dimensions_of_bonding": 3, "is_polar": true, "nearest_neighbours_Å": {"P–S": 2.01, "Gd–S": 2.82, "Rb–S": 3.26}, "neighbours": {"Rb1": "9 S at 3.32 to 3.66 Å", "Rb2": "11 S at 3.26 to 3.91 Å", "Rb3": "10 S at 3.36 to 4.01 Å [1 more S at 4.60 Å]", "Gd": "8 S at 2.82 to 3.23 Å and 1 P at 3.12 Å [1 more P at 3.53 Å]", "P1": "4 S at 2.01 to 2.07 Å and 1 Gd at 3.12 Å", "P2": "4 S (1 at 2.03, 2 at 2.04 and 1 at 2.05 Å)", "S1": "1 P at 2.01 Å and 5 Rb at 3.32 to 3.52 Å", "S2, S3, S4, S6 and S8": "1 P at 2.03 to 2.07 Å, 1 Gd at 2.82 to 2.88 Å and 4 Rb at 3.34 to 4.01 Å", "S5": "1 P at 2.04 Å, 1 Gd at 3.23 Å and 4 Rb at 3.32 to 3.67 Å", "S7": "1 P at 2.05 Å, 2 Gd at 2.86 and 3.02 Å and 1 Rb at 3.26 Å"}, "shortest_distances_of_other_pairs_Å": {"Rb–P": 3.61}, "lowest_mixture_of_other_formulas": [{"formula": "Rb3PS4", "space_group": "Pnma", "share_of_atoms": 0.394, "formation_energy_eV_per_atom": -1.205, "structure_is_from": "the Materials Project"}, {"formula": "RbGdP2S7", "space_group": "P2_1/c", "share_of_atoms": 0.298, "formation_energy_eV_per_atom": -1.072, "structure_is_by_analogy": true}, {"formula": "Rb2GdP2S7", "space_group": "C2", "share_of_atoms": 0.236, "formation_energy_eV_per_atom": -1.206, "structure_is_by_analogy": true}, {"formula": "Gd10S19", "space_group": "P4_2/n", "share_of_atoms": 0.071, "formation_energy_eV_per_atom": -2.096, "structure_is_from": "the Materials Project"}], "energy_above_that_mixture_meV_per_atom": -35}, "structure": {"cell": {"a": 9.548, "b": 6.747, "c": 11.397, "beta": 89.33}, "sites": [["Rb", "2a", 0.0985, -0.0019, 0.3459], ["Rb", "2a", 0.1323, 0.4952, 0.0888], ["Rb", "2a", 0.3453, 0.5, 0.5639], ["Gd", "2a", 0.3897, 0.979, 0.8503], ["P", "2a", 0.1337, 1.0014, 0.6836], ["P", "2a", 0.4069, 0.0185, 0.1589], ["S", "2a", 0.0556, 0.5062, 0.3915], ["S", "2a", 0.155, 0.7517, 0.7869], ["S", "2a", 0.1626, 0.2408, 0.7924], ["S", "2a", 0.2292, 0.9985, 0.0612], ["S", "2a", 0.3067, 0.9982, 0.5769], ["S", "2a", 0.3988, 0.259, 0.2674], ["S", "2a", 0.4323, 0.575, 0.9577], ["S", "2a", 0.4299, 0.7686, 0.2569]], "relaxed_in": "r²SCAN+rVV10", "before_relaxation": {"source": "a guess, made by putting other elements into another crystal's structure, and relaxing or resizing it with learned potentials", "space_group": "P2_1", "cell": {"a": 9.875, "b": 6.883, "c": 11.802, "beta": 90.68}, "sites": [["Rb", "2a", 0.1087, 0, 0.3494], ["Rb", "2a", 0.1448, 0.4945, 0.0972], ["Rb", "2a", 0.3259, 0.4989, 0.5858], ["Gd", "2a", 0.3834, 0.9777, 0.8538], ["P", "2a", 0.1285, 0.9998, 0.6919], ["P", "2a", 0.4158, 0.0223, 0.1535], ["S", "2a", 0.0509, 0.5061, 0.3898], ["S", "2a", 0.1474, 0.757, 0.7928], ["S", "2a", 0.1543, 0.2322, 0.7984], ["S", "2a", 0.24, 0.9983, 0.0621], ["S", "2a", 0.2974, 0.9965, 0.5942], ["S", "2a", 0.4113, 0.256, 0.2597], ["S", "2a", 0.4361, 0.5863, 0.9614], ["S", "2a", 0.4467, 0.7771, 0.2468]]}}, "notes_on_the_results": {"notes": ["DFT reaches this structure both by itself and after a learned potential has taken the relaxation's first steps. No distortion of lower symmetry was looked for, except any that an order of spins or orbitals brings, so the crystal may be unstable against one.", "The lowest orders that were compared lie within 1 meV per magnetic atom of each other, so in this method the crystal would order only below about 10 K, if at all, unless other pairs of spins couple more strongly.", "Through its 8 S, Gd shares a face with 1 P, edges with 2 P, and corners with 2 Gd and 1 P. Through its 4 S, P1 shares a face with 1 Gd. Through its 4 S, P2 shares edges with 2 Gd, and a corner with 1 Gd. That count leaves out Rb.", "The formation energy is relative to bcc Rb, ferromagnetic hcp Gd, black P (measured enthalpies usually start from red P or else from white P, which lies higher) and orthorhombic S₈.", "The magnetic order is undecided, since the lowest states are too close to rank with confidence.", "The gap depends on the order: in r²SCAN+rVV10 and on the same k-points, another state, with opposed spins and no net moment, has a gap that is 0.08 eV wider.", "The band gap runs from the top of the valence bands at the zone-boundary point k = (0.5, 0, 0) in the majority spin to the bottom of the conduction bands at Γ in the other. The least direct gap within one spin lies at Γ. Here k is in the reciprocal axes of the conventional cell."], "on_the_method": {"known_error": "On compounds with a large volume per atom in our tests, it missed measured formation enthalpies by 0.06 eV per atom and volumes by 1.7% on average. Its competing phases and elements may have used any of our builds. Put on one zero, their energies agreed within 0.13 meV per atom in nine of ten, but about one magnetic run in fifty ended in another state."}}, "run_times": {"relaxation_and_ground_state": ["The learned potential PET-OMat, first guess at the structure, which DFT may not use (28 atoms): 16 s on 4 vCPUs (AMD EPYC).", "r²SCAN+rVV10 single point, 15 runs (spin-polarised): from 14 s (28 atoms, 12 k-points, light settings) to 71 s (28 atoms, 60 k-points) on 16 vCPUs (Intel Xeon), summing to 6.9 min.", "r²SCAN+rVV10 relaxation, 3 runs (28 atoms, 12 k-points, spin-polarised): from 31 s (6 steps) to 44 s (7 steps) on 16 vCPUs (Intel Xeon), summing to 1.8 min.", "r²SCAN+rVV10 single point with band energies, 2 runs (28 atoms, 60 k-points, spin-polarised): 95 s (bands at 11 k-points) and 2.9 min (bands at 59 k-points) on 16 vCPUs (Intel Xeon).", "Together these used 3.5 vCPU-hours."]}}